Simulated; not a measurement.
{"material": "Ruddlesden–Popper Sr₄Ti₃O₁₀ with 1 Zr for Ti in 2 formula units, stress-free", "wanted": "its permittivity, soft modes and gap, as a capacitor's dielectric", "series": ["Ruddlesden–Popper Sr₄Ti₃O₁₀ with n times 1 Zr for Ti, in the lowest arrangement found, stress-free: the share changes", "Ruddlesden–Popper Sr₄Ti₃O₁₀ with 1 M for Ti in 2 formula units, stress-free: M changes"], "method": "Plane-wave PAW DFT in VASP 6.6.1 (a patched build, r10), at 0 K and without spin, in a neutral periodic cell, Sr₈Ti₅ZrO₂₀. It has a cutoff of 600 eV, mostly the GW potentials, a correction for Pulay stress, and 16 k-points, moved a quarter of a step off Γ. The learned potential PET-MAD relaxed all 2 distinct arrangements of the added and missing atoms. It then searched for distortions from 35 shaken starts, and PBEsol relaxed its lowest 2 minima and went on from the lowest. Each functional relaxed the atoms and the lattice itself, and went on downhill wherever a vibration at Γ was unstable, alone or with a strain, whose stiffness was taken from the learned potential. So only distortions with this cell's period were tried. Force constants are by central differences: along all 99 directions in PBEsol, and along the soft and polar ones (21 in r²SCAN+rVV10 and 23 in the LDA) in the others, with PBEsol's between the rest. Optical permittivities and Born charges are by perturbation theory, which VASP doesn't have for meta-GGAs. So each permittivity that is labelled r²SCAN+rVV10 has that functional's structure and forces, but PBEsol's optical part and Born charges on that structure. For fields of 1 MV/cm, the atoms are relaxed at fixed strain under the field's forces on their zero-field Born charges, with the symmetry that the field leaves. Gaps are on a finer mesh through Γ. A hybrid's is for the r²SCAN+rVV10 structure, as PBEsol's gap there plus the hybrid's change from it on a coarse mesh. The dielectric-dependent hybrid is PBE0 with its share of exact exchange set to 1 over PBEsol's mean optical permittivity there.", "definitions": "Permittivities are relative and at fixed strain, for one domain with classical ions at 0 K, and have no part from moving walls, hopping defects or carriers. a, b and c are the conventional axes of the ideal Ruddlesden–Popper structure, as this cell deforms them. Where it shears them, values along a, b and c are along the three perpendicular directions that lie nearest to them. A mean is a third of the trace. A numerical range is for every force constant being 0.1 eV/Å² stiffer or softer, and a permittivity is given as over a value where a direction that carries a dipole is too flat to resolve. The permittivity between two fields is the change in electric displacement over the change in field, each applied to the relaxed cell. An axis's soft mode is the lowest transverse vibration that gives at least a tenth of the ions' permittivity along it, or else the one that gives most. Where several give about a tenth, a slight change in the forces can change which that is. A negative frequency is an imaginary one. A polar distortion is one that allows a polarisation which the ions on their ideal sites wouldn't, and may be only a dopant's off-centring. Shifts are from the nearest ideal sites, less the anions' mean shift. Their polarisation has no part from the electrons, and includes that of the atoms that move around a dopant or vacancy, which isn't ferroelectricity. Space groups hold within 0.012 Å, and coordinations are Hoppe's effective ones. A cell's framework is the bonds of the cations on Ti's sites, up to 1.3 times each one's mean length. The cell counts as its phase while it keeps most of the ideal framework's bonds, gains few others, and keeps roughly its shape, so it may be tilted, distorted, or rebuilt around a dopant.", "known_errors": ["Against measurements, where the first method is judged by marks that were set beforehand. In these checks alone, a cell with any polar distortion counts as having a 1/ε of 0, since none of the measured crystals is ferroelectric.", "1/ε of titanates and KTaO₃ at room temperature, in r²SCAN+rVV10, PBEsol and the LDA: 5 values are off by a mean 46%, 61% and 32%, or with signs −43%, −61% and −12% (mark 20%). That misses. Scored again afterwards, with each polar cell's own permittivity: 5 values are off by a mean 36%, 42% and 32%, or with signs −33%, −41% and −12%.", "1/ε of rutile, titanates and BaZrO₃ under 50 K, in r²SCAN+rVV10, PBEsol and the LDA: 6 values are off by a mean 32%, 49% and 31%, or with signs −27%, −49% and −2.7% (mark 20%). That misses.", "1/ε between undoped oxides or their axes, in r²SCAN+rVV10, PBEsol and the LDA: 20 changes are off by 23%, 24% and 26% of their mean size (mark 50%); the sign is right in 20, 20 and 20 of 20 (mark 80%). That passes. Scored again afterwards, with each polar cell's own permittivity: 20 changes are off by 24%, 26% and 26% of their mean size; the sign is right in 20, 19 and 20 of 20.", "1/ε with doping or alloying, in rutile, perovskites and MgO, where Al in rutile has only a sign, in r²SCAN+rVV10, PBEsol and the LDA: 7 changes are off by 132%, 122% and 136% of their mean size (mark 50%); the sign is right in 8, 5 and 7 of 10 (mark 80%). That misses. Scored again afterwards, with each polar cell's own permittivity: 7 changes are off by 62%, 72% and 63% of their mean size; the sign is right in 8, 6 and 7 of 10.", "Whether a crystal, alloy or strained film is ferroelectric when cold, in r²SCAN+rVV10, PBEsol and the LDA: it's right in 17, 15 and 17 of 19 (mark 80%). That passes.", "SrTiO₃'s permittivity between ±1 MV/cm at room temperature, from a fit that is probably extrapolated, and which of two directions in rutile a field lowers more, in r²SCAN+rVV10, PBEsol and the LDA: 1 value is off by 39%, 54% and 17%, or with signs 39%, 54% and 17% (mark 30%); the sign is right in 1, 1 and 1 of 1 (mark 100%). That misses.", "Undoped oxides' soft modes at room temperature, in r²SCAN+rVV10, PBEsol and the LDA: 11 values are off by a mean 17%, 27% and 15%, or with signs −14%, −27% and −9% (mark 15%). That misses.", "Undoped oxides' lattice constants at room temperature, in r²SCAN+rVV10, PBEsol and the LDA: 12 values are off by a mean 0.2%, 0.3% and 1.2%, or with signs −0.2%, −0.3% and −1.2% (mark 0.5%). That passes.", "Undoped oxides' optical permittivity, which for the first method is PBEsol's on its structure, in r²SCAN+rVV10, PBEsol and the LDA: 7 values are off by a mean 15%, 16% and 15%, or with signs 15%, 16% and 15% (mark 10%). That misses.", "Undoped oxides' gaps, mostly optical ones, in HSE06, the dielectric-dependent hybrid, r²SCAN+rVV10, PBEsol and the LDA: 18 values are off by a mean 8%, 6%, 29%, 42% and 40%, or with signs −2.6%, 3.0%, −29%, −42% and −40% (mark 10%); 11 changes are off by 38%, 20%, 38%, 48% and 43% of their mean size (mark 50%); the sign is right in 10, 11, 10, 9 and 10 of 11 (mark 80%). That passes.", "A ferroelectric cell's permittivity is that of one frozen domain. So a dopant or strain that makes it more polar can lower it here, and yet raise it at room temperature, by bringing the Curie point nearer. No such permittivity has a check against measurements.", "A finer k-mesh moved a soft mode's force constant by up to 0.1 eV/Å² in rutile, anatase and SrTiO₃, which is about 3% of a permittivity of 100, and 30% of one of 1,000. Equivalent axes can differ by as much. Four cases were repeated whole on finer meshes, which moved their gaps by under 1%.", "In the first 63 repeats in Quantum ESPRESSO, with other potentials, PBEsol's 1/ε differed by a median 3%. Soft crystals differed more: KTaO₃'s permittivity was about 330 here and 2,500 there, and BaO's 109 and 75.", "A doped cell is one arrangement, and not an average over them. So the arrangement, and the cell's shape, can decide the sign of a change, and of a trend with the share.", "The learned potential slightly favours polar forms. Of the first 135 cells that were searched again from another seed, two ended lower, by 1 and 4 meV per formula unit. "], "static_permittivity_along_a_b_c": {"r²SCAN+rVV10": [178, 178, 46.3], "PBEsol": [264, 262, 50.4], "LDA": [131, 130, 39.9]}, "mean_static_permittivity": {"r²SCAN+rVV10": 134, "PBEsol": 192, "LDA": 101}, "principal_static_permittivities": {"r²SCAN+rVV10": [46.3, 176, 179], "PBEsol": [50.4, 255, 271], "LDA": [39.9, 129, 133]}, "optical_permittivity_along_a_b_c": {"PBEsol on the r²SCAN+rVV10 structure": [5.49, 5.49, 5.31], "PBEsol": [5.48, 5.48, 5.32], "LDA": [5.49, 5.49, 5.34]}, "along a (the most polarisable axis in PBEsol)": {"static_permittivity's_numerical_range": {"r²SCAN+rVV10": [163, 197], "PBEsol": [230, 312], "LDA": [122, 142]}, "permittivity_between_fields_of_±1_MV_per_cm": {"r²SCAN+rVV10": 119, "PBEsol": 140, "LDA": 108}, "polarisation_gained_in_each_field_uC_per_cm2": {"r²SCAN+rVV10": [10.46, 10.46], "PBEsol": [12.3, 12.3], "LDA": [9.44, 9.44]}, "energy_stored_in_each_field_J_per_cm3": {"r²SCAN+rVV10": [4.37, 4.37], "PBEsol": [4.79, 4.79], "LDA": [4.28, 4.28]}}, "soft_mode_along_a_b_c_per_cm": {"r²SCAN+rVV10": [82, 83, 126], "PBEsol": [70, 70, 122], "LDA": [96, 99, 136]}, "its_share_of_the_ions'_permittivity": {"r²SCAN+rVV10": [0.26, 0.24, 0.15], "PBEsol": [0.42, 0.3, 0.28], "LDA": [0.19, 0.19, 0.23]}, "the_cell's_lowest_and_highest_optical_vibration_per_cm": {"PBEsol": [29, 813]}, "gap_eV": {"r²SCAN+rVV10": 2.33, "PBEsol": 1.92, "LDA": 1.92, "HSE06": 3.46, "dielectric-dependent hybrid": 3.59}, "dielectric-dependent_hybrid's_share_of_exact_exchange": 0.184, "space_group": {"r²SCAN+rVV10": "C2/m", "PBEsol": "C2/m", "LDA": "C2/m"}, "a_b_c_A": {"r²SCAN+rVV10": [3.914, 3.914, 28.414], "PBEsol": [3.908, 3.908, 28.33], "LDA": [3.87, 3.87, 28.09]}, "angles_deg": {"r²SCAN+rVV10": [90.0, 90.0, 90.0], "PBEsol": [90.0, 90.0, 90.0], "LDA": [90.0, 90.0, 90.0]}, "volume_per_formula_unit_A3": {"r²SCAN+rVV10": 217.64, "PBEsol": 216.33, "LDA": 210.31}, "mean_polar_shift_of_Ti_along_a_b_c_A": {"r²SCAN+rVV10": [0.0, 0.0, 0.0], "PBEsol": [0.0, 0.0, 0.0], "LDA": [0.0, 0.0, 0.0]}, "mean_angle_at_the_anions_that_join_octahedra_deg": {"r²SCAN+rVV10": 172.9, "PBEsol": 172.5, "LDA": 172.1}, "what_explains_them_in_r²SCAN+rVV10": {"by_element": {"Sr": {"mean_bond_A": 2.697, "shortest_bond_A": 2.464, "coordination": 9.7, "largest_shift_A": 0.09, "mean_PBEsol_born_charge_along_a_b_c_e": [2.44, 2.44, 2.69]}, "Ti": {"mean_bond_A": 1.958, "shortest_bond_A": 1.933, "coordination": 6.0, "largest_shift_A": 0.11, "mean_PBEsol_born_charge_along_a_b_c_e": [6.95, 6.95, 6.05]}, "Zr": {"mean_bond_A": 2.067, "shortest_bond_A": 2.064, "coordination": 6.0, "largest_shift_A": 0.0, "mean_PBEsol_born_charge_along_a_b_c_e": [6.5, 6.5, 5.96]}, "O": {"largest_shift_A": 0.41, "mean_PBEsol_born_charge_along_a_b_c_e": [-3.04, -3.04, -2.89]}}, "framework's_bonds": {"ideal": 36, "lost": 0, "new": 0}, "valence_edge": {"over_the_mean_potential_at_the_oxygen_cores_eV": 121.97, "elements'_shares": {"O": 0.98}}, "conduction_edge": {"over_the_mean_potential_at_the_oxygen_cores_eV": 124.3, "elements'_shares": {"Ti": 0.95}}}, "changes": {"from": "Ruddlesden–Popper Sr₄Ti₃O₁₀, stress-free", "1000 over the mean static permittivity": {"r²SCAN+rVV10": 2.1, "PBEsol": 3.2, "LDA": 3.2, "methods_agree_on_the_sign": "yes"}, "the permittivity between fields of ±1 MV/cm along the most polarisable axis": {"r²SCAN+rVV10": -28.0, "PBEsol": -32.0, "LDA": -27.0, "methods_agree_on_the_sign": "yes"}, "the gap, in eV": {"r²SCAN+rVV10": 0.06, "PBEsol": 0.05, "LDA": 0.04, "HSE06": 0.06, "dielectric-dependent hybrid": 0.14, "methods_agree_on_the_sign": "yes"}}, "r²SCAN+rVV10_structure": {"cell_A": [[3.914, 3.914, 0.0], [3.914, -3.914, 0.0], [-1.957, -1.957, -14.207]], "fractional_positions": {"Sr": "0.2029 0.5000 0.4058; 0.0723 0.5000 0.1445; 0.7033 0.0000 0.4066; 0.2967 0.0000 0.5934; 0.5723 0.0000 0.1446; 0.4277 0.0000 0.8554; 0.7971 0.5000 0.5942; 0.9277 0.5000 0.8555", "Ti": "0.3577 0.5000 0.7155; 0.1409 0.0000 0.2818; 0.8591 0.0000 0.7182; 0.0000 0.0000 0.0000; 0.6423 0.5000 0.2845", "Zr": "0.5000 0.5000 0.0000", "O": "0.1132 0.2463 0.7189; 0.1058 0.7463 0.7189; 0.2897 0.5000 0.5793; 0.4271 0.5000 0.8541; 0.3943 0.2463 0.2811; 0.6132 0.2537 0.7189; 0.2096 0.0000 0.4193; 0.7904 0.0000 0.5807; 0.0708 0.0000 0.1415; 0.9292 0.0000 0.8585; 0.1898 0.2932 0.0000; 0.3868 0.7463 0.2811; 0.6057 0.7537 0.7189; 0.2932 0.8102 0.0000; 0.8868 0.7537 0.2811; 0.8942 0.2537 0.2811; 0.7103 0.5000 0.4207; 0.5729 0.5000 0.1459; 0.8102 0.7068 0.0000; 0.7068 0.1898 0.0000"}}, "run_times": ["a search with the learned potential PET-MAD (34 atoms): 213 s on 16 vCPUs (AMD EPYC).", "PBEsol relaxation in VASP, 3 runs (34 atoms): 344 to 647 s each on 32 vCPUs (AMD EPYC).", "PBEsol forces on displaced atoms in VASP, 6 runs (34 atoms): 954 to 2,240 s each on 32 vCPUs (AMD EPYC, Intel Xeon).", "r²SCAN+rVV10 relaxation in VASP (34 atoms): 1,411 s on 32 vCPUs (AMD EPYC).", "PBEsol permittivity and Born charges by perturbation theory in VASP, 2 runs (34 atoms): 1,827 to 2,424 s each on 32 vCPUs (AMD EPYC).", "r²SCAN+rVV10 forces on displaced atoms in VASP, 7 runs (34 atoms): 796 to 1,226 s each on 32 vCPUs (AMD EPYC).", "r²SCAN+rVV10 relaxation under constant forces in VASP, 2 runs (34 atoms): 944 to 2,413 s each on 32 vCPUs (AMD EPYC).", "r²SCAN+rVV10 levels on a fine mesh in VASP (34 atoms): 402 s on 32 vCPUs (AMD EPYC).", "PBEsol relaxation under constant forces in VASP (34 atoms): 694 s on 32 vCPUs (AMD EPYC).", "PBEsol levels on a fine mesh in VASP, 2 runs (34 atoms): 190 to 320 s each on 32 vCPUs (AMD EPYC).", "LDA relaxation in VASP (34 atoms): 797 s on 32 vCPUs (AMD EPYC).", "LDA forces on displaced atoms in VASP, 3 runs (34 atoms): 803 to 1,627 s each on 32 vCPUs (AMD EPYC, Intel Xeon).", "LDA permittivity and Born charges by perturbation theory in VASP (34 atoms): 1,848 s on 32 vCPUs (AMD EPYC).", "LDA relaxation under constant forces in VASP (34 atoms): 486 s on 32 vCPUs (AMD EPYC).", "LDA levels on a fine mesh in VASP (34 atoms): 225 s on 32 vCPUs (AMD EPYC).", "HSE06 single point in VASP (34 atoms): 1,399 s on 32 vCPUs (AMD EPYC).", "dielectric-dependent hybrid single point in VASP (34 atoms): 1,080 s on 32 vCPUs (AMD EPYC)."]}